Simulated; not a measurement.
{"material": "rock-salt BaO with 4 Ca for Ba in 16 formula units, with its cations in a quasi-random order, stress-free", "wanted": "its energy against competing phases", "series": ["rock-salt MO with 4 Ca for M in 16 formula units, with its cations in a quasi-random order, stress-free: M changes", "rock-salt BaO with 4 M for Ba in 16 formula units, with its cations in a quasi-random order, stress-free: M changes", "rock-salt BaO with n times 1 Ca for Ba, with its cations in a quasi-random order, stress-free: the share changes"], "method": "Plane-wave PAW DFT in VASP 6.6.1 (a patched build, r10), at 0 K and without spin, in a neutral periodic cell, Ba₁₂Ca₄O₁₆. It has a cutoff of 600 eV, mostly the GW potentials, a correction for Pulay stress, and 16 k-points, moved a quarter of a step off Γ. Its cations' order is the one in that cell whose pair correlations are nearest to a random alloy's. The learned potential PET-MAD searched for distortions from 34 shaken starts, and PBEsol relaxed its lowest minimum. Each functional relaxed the atoms and the lattice itself, and went on downhill wherever a vibration at Γ was unstable, alone or with a strain, whose stiffness was taken from the learned potential. So only distortions with this cell's period were tried. Each other phase has its own search and relaxations, in a cell and on a k-mesh of its own. HSE06's energies are for the r²SCAN+rVV10 structures, as PBEsol's on a fine k-mesh plus the hybrid's change from it on a coarse one.", "definitions": "A formula unit is that of the undoped host, BaO, with its share of any added or missing atoms. Energies have no zero-point or thermal part, and no surfaces. A cell's framework is the bonds of the cations on Ba's sites, up to 1.3 times each one's mean length. The cell counts as its phase while it keeps most of the ideal framework's bonds, gains few others, and keeps roughly its shape, so it may be tilted, distorted, or rebuilt around a dopant. Coordinations are Hoppe's effective ones. Other compounds of these elements, which weren't tried, may lie lower.", "known_errors": ["Against measurements, where the first method is judged by marks that were set beforehand.", "Whether (Be,Mg)O films grow as rock salt or as wurtzite, in r²SCAN+rVV10, PBEsol, the LDA and HSE06: it's right in 2, 2, 2 and 2 of 2 (mark 100%). That passes.", "No energy of splitting has a check against measurements.", "In four cases, finer k-meshes moved these energies by up to 1.5 meV per formula unit (6% of that difference), and HSE06's by up to 4 meV (1% of that one).", "A doped cell is one arrangement, and not an average over them. So the arrangement, and the cell's shape, can decide the sign of a change, and of a trend with the share.", "The learned potential slightly favours polar forms. Of the first 135 cells that were searched again from another seed, two ended lower, by 1 and 4 meV per formula unit. "], "a_formula_unit_could_split_into": {"rock-salt BaO": 0.75, "rock-salt CaO": 0.25}, "its energy over the compounds into which it could split, in meV per formula unit": {"r²SCAN+rVV10": 149.4, "PBEsol": 130.4, "LDA": 139.6, "HSE06": 143.2, "methods_agree_on_the_sign": "yes"}, "each_phase_in_r²SCAN+rVV10": {"rock-salt": {"space_group": "P1", "a_b_c_A": [5.328, 5.37, 5.381], "volume_per_formula_unit_A3": 38.48, "mean_bond_A_and_coordination": {"Ba": [2.714, 5.8], "Ca": [2.456, 5.2]}, "framework's_bonds": {"ideal": 96, "lost": 1, "new": 0}, "largest_shift_from_an_ideal_site_A": 0.4, "HSE06_gap_eV": 3.56}, "rock-salt BaO": {"space_group": "Fm-3m", "a_b_c_A": [5.521, 5.521, 5.521], "volume_per_formula_unit_A3": 42.08, "mean_bond_A_and_coordination": {"Ba": [2.761, 6.0]}, "framework's_bonds": {"ideal": 48, "lost": 0, "new": 0}, "largest_shift_from_an_ideal_site_A": 0.0, "HSE06_gap_eV": 3.31}, "rock-salt CaO": {"space_group": "Fm-3m", "a_b_c_A": [4.777, 4.777, 4.777], "volume_per_formula_unit_A3": 27.25, "mean_bond_A_and_coordination": {"Ca": [2.388, 6.0]}, "framework's_bonds": {"ideal": 48, "lost": 0, "new": 0}, "largest_shift_from_an_ideal_site_A": 0.0, "HSE06_gap_eV": 5.34}}, "run_times": ["a search with the learned potential PET-MAD, 3 runs (16 to 32 atoms): 34 to 144 s each on 16 vCPUs (AMD EPYC).", "PBEsol relaxation in VASP, 3 runs (32 atoms): 657 to 1,249 s each on 32 vCPUs (AMD EPYC, Intel Xeon).", "PBEsol forces on displaced atoms in VASP, 14 runs (32 atoms): 1,286 to 2,699 s each on 32 vCPUs (AMD EPYC, Intel Xeon).", "r²SCAN+rVV10 relaxation in VASP, 4 runs (32 atoms): 1,287 to 2,108 s each on 32 vCPUs (AMD EPYC, Intel Xeon).", "PBEsol permittivity and Born charges by perturbation theory in VASP, 2 runs (32 atoms): 1,848 to 2,089 s each on 32 vCPUs (AMD EPYC, Intel Xeon).", "r²SCAN+rVV10 forces on displaced atoms in VASP, 25 runs (32 atoms): 835 to 2,358 s each on 32 vCPUs (AMD EPYC, Intel Xeon).", "r²SCAN+rVV10 relaxation under constant forces in VASP, 5 runs (32 atoms): 1,160 to 3,639 s each on 32 vCPUs (AMD EPYC, Intel Xeon).", "r²SCAN+rVV10 levels on a fine mesh in VASP (32 atoms): 1,095 s on 32 vCPUs (AMD EPYC).", "PBEsol relaxation under constant forces in VASP, 2 runs (32 atoms): 813 to 829 s each on 32 vCPUs (AMD EPYC).", "PBEsol levels on a fine mesh in VASP, 2 runs (32 atoms): 562 to 743 s each on 32 vCPUs (AMD EPYC, Intel Xeon).", "LDA relaxation in VASP (32 atoms): 717 s on 32 vCPUs (AMD EPYC).", "LDA forces on displaced atoms in VASP, 6 runs (32 atoms): 746 to 2,493 s each on 32 vCPUs (AMD EPYC, Intel Xeon).", "LDA permittivity and Born charges by perturbation theory in VASP (32 atoms): 1,584 s on 32 vCPUs (AMD EPYC).", "LDA relaxation under constant forces in VASP, 2 runs (32 atoms): 923 to 957 s each on 32 vCPUs (AMD EPYC).", "LDA levels on a fine mesh in VASP (32 atoms): 502 s on 32 vCPUs (AMD EPYC).", "HSE06 single point in VASP, 3 runs (16 to 32 atoms): 238 to 2,224 s each on 32 vCPUs (AMD EPYC, Intel Xeon).", "dielectric-dependent hybrid single point in VASP (32 atoms): 2,374 s on 32 vCPUs (AMD EPYC).", "PBEsol relaxation in VASP, 4 runs (16 atoms): 96 to 214 s each on 16 vCPUs (AMD EPYC).", "PBEsol forces on displaced atoms in VASP, 2 runs (16 atoms): 248 to 486 s each on 16 vCPUs (AMD EPYC).", "r²SCAN+rVV10 relaxation in VASP, 2 runs (16 atoms): 951 to 1,218 s each on 16 vCPUs (AMD EPYC).", "PBEsol permittivity and Born charges by perturbation theory in VASP, 2 runs (16 atoms): 528 to 1,070 s each on 16 vCPUs (AMD EPYC).", "r²SCAN+rVV10 forces on displaced atoms in VASP, 3 runs (16 atoms): 663 to 1,448 s each on 16 vCPUs (AMD EPYC).", "LDA relaxation in VASP, 2 runs (16 atoms): 184 to 287 s each on 16 vCPUs (AMD EPYC).", "LDA forces on displaced atoms in VASP, 2 runs (16 atoms): 131 to 439 s each on 16 vCPUs (AMD EPYC).", "PBEsol levels on a fine mesh in VASP, 2 runs (16 atoms): 185 to 188 s each on 16 vCPUs (AMD EPYC)."]}